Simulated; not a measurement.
{"fragment": "Ru(acac)2(CO)", "formula": "RuC11H14O5", "abbreviations": {"acac": "acetylacetonate, C5H7O2"}, "face": "Ru(10-15)", "about": "Part of a network of reactions for the thermal atomic layer deposition of Ru on itself. The slab was cut from the crystal at rev-vdW-DF2's lattice (a = 2.711, c = 4.276 Å), and is 7.2 Å thick, with its lowest 50% of atoms held. It has narrow (0001) terraces, between steps of both close-packed sorts. In rev-vdW-DF2's tests of this slab with Cl, CO and an adatom, a finer k-mesh than the energies' moved an energy of adsorption by up to 0.01 eV (0.6%), a wider cell (where the site was the same) by 0.01 eV (0.6%), and more held layers by 0.13 eV (7.0%), where the percentages are of those energies' mean size.", "method": "Plane-wave PAW DFT. rev-vdW-DF2 made the structures and vibrations, from starts that learned potentials proposed, and r²SCAN+rVV10, optB88-vdW and RPBE are single points on those structures. optB88-vdW is close kin to rev-vdW-DF2, so their agreement shows little, and RPBE has no dispersion, so it binds large fragments too weakly. A star marks what is adsorbed. Each fragment is alone in its cell on a clean face, where a film that grows is crowded and rough. Energies are electronic, with no zero-point energy unless they say so. The slab is Ru100, with its lowest 50 atoms held, in a cell of 1.69 nm² by 25 Å, with a dipole correction. Its k-mesh is 2×2 shifted for structures and 2×2 shifted for energies, which are extrapolated from a Gaussian smearing of 0.2 eV. Each energy had a search for lower electronic states. rev-vdW-DF2's also tested for a magnet, and the other methods have spin only where it found one. Free molecules and solids were relaxed in rev-vdW-DF2 too, in cells and meshes of their own, and each method has one cutoff for them and the slab. Atoms count as bonded within 1.22 times the sum of their covalent radii plus 0.1 Å, and hollows of different stacking aren't told apart. Wavenumbers are with the slab held still, so by the reduced mass the stretch of a bond to one of its atoms is too low, by up to about half where that atom is much the lighter.", "search": "The learned potential PET-MAD relaxed 112 starts, which were made by docking it at random sites. It then tried 96 changes to the lowest. Another learned potential relaxed 144 more starts. DFT relaxed 5 of the proposed structures. Its state came from none of those searches' starts, but from a second search or a saddle's descent.", "known_errors": ["Against 9 binding energies of H, O and small molecules on Ru, Rh and Ir, derived from measurements, the mean absolute error was 0.33 eV (29% of the mean size) in rev-vdW-DF2, 0.49 (43%) in r²SCAN+rVV10, 0.33 (29%) in optB88-vdW and 0.29 (25%) in RPBE. In rev-vdW-DF2, all of them were too strong. RPBE's error is mostly that of NH₃ and two alkanes, which it binds too weakly or not at all. In rev-vdW-DF2, 7 differences between them of over 0.2 eV (0.61 on average) were 25% off, and 100% had the right sign. So rev-vdW-DF2 missed our pass mark (0.2 eV and 25%, with differences under 50% off and 85% right in sign). Trends between faces are barely tested. No measured case had a halogen, a precursor or a large ligand, or was on Mo or a compound.", "In all 26 whole reactions that were checked against tabulated enthalpies (of metal halides, carbonyls and RuO₄), all four methods put the way from the gaseous precursor to the film too far uphill, by a mean 1.6 to 1.9 eV a molecule (47% to 57% of the mean size). Their spread doesn't show this error, and how it's shared among the steps is unknown.", "A random 75 early fragments were searched again, about three times as hard and from another seed. In rev-vdW-DF2 that found a state over 0.1 eV lower (3% of a mean formation energy) in 6 of them, by at most 0.8 eV. The larger ones among them had had about 50 to 65 starts on PET-MAD, where later ones have 112."], "first_starts_that_became_something_else_on_PET-MAD": {"Ru(acac)2* + CO*": 2, "Ru(CH3C(O)CHC(O)C(CH3)O)(acac)*": 1, "Ru(CH3C(O)CC(CH3)O)(acac)(CO)* + H*": 1, "Ru(CH3C(O)CHC(CH3)OCO)(acac)*": 1, "others": 1}, "formation_energy_eV": {"reaction": "Ru(solid) + 11 CH4(g) + 5 H2O(g) → Ru(acac)2(CO)* + 20 H2(g)", "rev-vdW-DF2": 7.95, "r²SCAN+rVV10": 8.81, "optB88-vdW": 7.49, "RPBE": 13.14, "range": "5.65 eV, 60% of their mean size (1.32 eV without RPBE)", "signs": "agree"}, "in_rev-vdW-DF2": {"bonded": "Ru to 5 Ru; C to 2 Ru; O to 1 Ru (×3); C to 1 Ru (×4)", "bonds_to_the_slab_Å": {"Ru1–Ru(s)": [2.58, 2.6, 2.6, 2.65, 2.7], "C6–Ru(s)": [2.35, 2.52], "O7–Ru(s)": [1.97], "C8–Ru(s)": [2.22], "O15–Ru(s)": [2.17], "C22–Ru(s)": [2.22], "C24–Ru(s)": [2.44], "O29–Ru(s)": [2.05], "C30–Ru(s)": [2.04]}, "own_bonds_Å": {"C2–C6": 1.51, "C6–O7": 1.35, "C6–C8": 1.45, "C8–C10": 1.42, "C10–C11": 1.5, "Ru1–O15": 2.14, "C10–O15": 1.31, "C16–C20": 1.51, "Ru1–O21": 2.2, "C20–O21": 1.25, "C20–C22": 1.47, "C22–C24": 1.44, "C24–C25": 1.5, "C24–O29": 1.31, "Ru1–C30": 2.04, "C30–O31": 1.18}, "bader_charge_e": -1.24, "bader_charges_e": {"Ru1": 0.53, "C2": 0.02, "C6": 0.52, "O7": -1.0, "C8": -0.12, "C10": 0.66, "C11": 0.0, "O15": -1.08, "C16": -0.01, "C20": 0.87, "O21": -1.12, "C22": -0.17, "C24": 0.65, "C25": 0.02, "O29": -1.05, "C30": 0.72, "O31": -1.08}, "work_function_eV": {"clean": 4.87, "with_it": 4.43}, "d_band_centre_of_the_bonded_atoms_when_clean_eV": -1.41, "largest_move_of_a_slab_atom_Å": 0.14, "wavenumbers_cm-1": "45 55 67 75 78 81 89 100 102 115 124 128 134 144 174 183 184 193 197 200 205 226 249 251 277 281 306 336 361 372 379 381 398 413 461 466 506 537 581 584 609 619 796 798 845 871 890 896 960 966 981 986 989 994 998 1003 1118 1144 1188 1211 1247 1302 1319 1326 1340 1345 1347 1379 1396 1403 1406 1408 1408 1416 1419 1427 1452 1521 1775 2909 2915 2921 2923 2963 2982 2983 2995 3020 3035 3038 3043 3043 3065", "poses_and_their_eV_above_it_on_the_structures_mesh": [["Ru to 5 Ru; C to 2 Ru; O to 1 Ru (×3); C to 1 Ru (×4)", 0.0], ["Ru to 5 Ru; O to 1 Ru (×4); C to 1 Ru (×5); C to 2 Ru", 0.17], ["Ru to 5 Ru; C to 1 Ru (×4); O to 1 Ru (×2); C to 2 Ru", 0.33], ["Ru to 5 Ru; C to 1 Ru (×6); O to 1 Ru (×3); C to 2 Ru", 0.72], ["Ru to 5 Ru; C to 1 Ru (×5); O to 1 Ru (×2); C to 2 Ru (×2)", 0.81]], "structure_Å": "Ru1 0.00 0.00 0.66; C2 -5.34 -3.31 2.52; H3 -5.48 -3.11 3.60; H4 -6.26 -3.02 1.99; H5 -5.18 -4.39 2.38; C6 -4.17 -2.50 2.02; O7 -4.37 -1.17 1.99; C8 -2.85 -3.08 2.23; H9 -2.80 -4.02 2.78; C10 -1.61 -2.43 2.01; C11 -0.33 -3.01 2.52; H12 -0.45 -4.04 2.86; H13 0.46 -2.97 1.74; H14 0.02 -2.38 3.36; O15 -1.56 -1.23 1.47; C16 -2.77 2.92 2.61; H17 -3.39 2.02 2.49; H18 -3.22 3.77 2.07; H19 -2.73 3.18 3.68; C20 -1.37 2.66 2.11; O21 -1.03 1.46 1.93; C22 -0.51 3.84 1.98; H23 -0.97 4.74 2.41; C24 0.93 3.79 2.06; C25 1.69 4.88 2.77; H26 1.91 4.53 3.79; H27 1.11 5.81 2.83; H28 2.65 5.07 2.26; O29 1.60 2.69 1.83; C30 1.68 -0.30 1.77; O31 1.97 -0.49 2.90; Ru(s) -0.72 1.12 -1.54; Ru(s) 0.60 -1.35 -1.47; Ru(s) -2.06 -1.18 -0.64; Ru(s) 1.26 2.14 -0.12; Ru(s) 2.53 -0.27 -0.09; Ru(s) -4.61 -1.03 0.03; Ru(s) -3.27 -3.48 0.09; Ru(s) -0.01 4.49 -0.08"}, "run_times": ["a search for a fragment's poses with the learned potential PET-MAD (131 atoms): 1,724 s on 16 vCPUs (AMD EPYC).", "relaxations with a learned potential, and not DFT (131 atoms): 40 s on one shared H100.", "rev-vdW-DF2 relaxation of a slab, 6 runs (100 to 131 atoms): 60 to 1,139 s each on 16 vCPUs (AMD EPYC).", "rev-vdW-DF2 single point on a slab, with a search for lower electronic states, 3 runs (100 to 131 atoms): 44 to 722 s each on 16 vCPUs (AMD EPYC).", "r²SCAN+rVV10 single point on a slab, with a search for lower electronic states, 2 runs (100 to 131 atoms): 226 to 678 s each on 16 vCPUs (AMD EPYC, Intel Xeon).", "optB88-vdW single point on a slab, with a search for lower electronic states, 2 runs (100 to 131 atoms): 54 to 278 s each on 16 vCPUs (AMD EPYC, Intel Xeon).", "RPBE single point on a slab, with a search for lower electronic states, 2 runs (100 to 131 atoms): 59 to 63 s each on 16 vCPUs (AMD EPYC, Intel Xeon).", "rev-vdW-DF2 force constants of an adsorbate by finite differences in the DFT code, 6 runs (131 atoms): 1,141 to 3,136 s each on 16 vCPUs (AMD EPYC, Intel Xeon)."]}